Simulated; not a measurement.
{"formula": "Li2C5O5·2H2O", "space_group": "C2/c", "property": "infrared spectrum", "method": {"name": "r²SCAN+rVV10, from the harmonic vibrations at Γ and the Born charges, with the response to a field in r²SCAN", "program": "dft", "known_error": "In our tests of r²SCAN on 200 measured infrared and Raman lines of 41 crystals, half of the frequencies were within 1.6% and nine in ten within 7%, soft ones worst, but no intensity was compared with a measurement."}, "notes": ["By symmetry, the optical modes are 26Ag + 28Bg, seen in Raman spectra alone; and 25Au + 26Bu, seen in infrared spectra alone.", "Only a few kinds of bond are examined in naming a mode's motion, so it may also stretch others.", "The lines are at their harmonic, transverse frequencies. Stability away from Γ wasn't calculated. Intensities are areas, averaged over directions and for a mole of the formula as it's written. A relative one has the largest as 100, and is null where symmetry forbids the line. Brackets give the direction of the field that is absorbed. Only the main shares of the kinetic energy are given.", "Harmonic stretches of bonds to H lie several per cent above the real ones.", "The remaining notes are on the crystal's structure and ground state.", "The gap in r²SCAN+rVV10 is typically 20 to 30% too narrow, by our tests."], "values": {"infrared_active_lines": 51, "strongest_line_cm-1": 3250, "its_intensity_km_per_mol": 5623, "total_intensity_km_per_mol": 19790, "highest_polar_longitudinal_frequency_cm-1": 3568, "lines": [{"frequency_cm-1": 55, "symmetry": "Ag", "relative_intensity": null, "raman_active": true, "kinetic_energy": "O 77%", "motion": "turns C₅O₅ groups"}, {"frequency_cm-1": 59, "symmetry": "Bg", "relative_intensity": null, "raman_active": true, "kinetic_energy": "O 62%, C 34%", "motion": "shifts C₅O₅ groups"}, {"frequency_cm-1": 75, "symmetry": "Ag", "relative_intensity": null, "raman_active": true, "kinetic_energy": "O 56%, C 32%", "motion": "shifts C₅O₅ groups"}, {"frequency_cm-1": 90, "symmetry": "Bu (⊥ b)", "relative_intensity": 1, "raman_active": false, "kinetic_energy": "O 75%", "motion": "turns C₅O₅ groups"}, {"frequency_cm-1": 94, "symmetry": "Bg", "relative_intensity": null, "raman_active": true, "kinetic_energy": "O 78%, C 17%", "motion": "turns C₅O₅ groups"}, {"frequency_cm-1": 112, "symmetry": "Bg", "relative_intensity": null, "raman_active": true, "kinetic_energy": "O 84%"}, {"frequency_cm-1": 113, "symmetry": "Au (∥ b)", "relative_intensity": 0, "raman_active": false, "kinetic_energy": "O 91%", "motion": "bends C₅O₅ groups"}, {"frequency_cm-1": 114, "symmetry": "Bu (⊥ b)", "relative_intensity": 0, "raman_active": false, "kinetic_energy": "O 73%"}, {"frequency_cm-1": 118, "symmetry": "Ag", "relative_intensity": null, "raman_active": true, "kinetic_energy": "O 74%"}, {"frequency_cm-1": 120, "symmetry": "Bu (⊥ b)", "relative_intensity": 0, "raman_active": false, "kinetic_energy": "O 70%, C 21%", "motion": "turns C₅O₅ groups"}, {"frequency_cm-1": 136, "symmetry": "Bg", "relative_intensity": null, "raman_active": true, "kinetic_energy": "O 78%"}, {"frequency_cm-1": 139, "symmetry": "Au (∥ b)", "relative_intensity": 0, "raman_active": false, "kinetic_energy": "O 84%", "motion": "turns C₅O₅ groups"}, {"frequency_cm-1": 149, "symmetry": "Bg", "relative_intensity": null, "raman_active": true, "kinetic_energy": "O 58%, C 32%", "motion": "shifts C₅O₅ groups"}, {"frequency_cm-1": 151, "symmetry": "Ag", "relative_intensity": null, "raman_active": true, "kinetic_energy": "O 88%", "motion": "bends C₅O₅ groups"}, {"frequency_cm-1": 153, "symmetry": "Bu (⊥ b)", "relative_intensity": 0, "raman_active": false, "kinetic_energy": "O 85%", "motion": "bends C₅O₅ groups"}, {"frequency_cm-1": 197, "symmetry": "Ag", "relative_intensity": null, "raman_active": true, "kinetic_energy": "O 74%", "motion": "shifts H₂O groups"}, {"frequency_cm-1": 198, "symmetry": "Au (∥ b)", "relative_intensity": 0, "raman_active": false, "kinetic_energy": "O 80%", "motion": "shifts H₂O groups"}, {"frequency_cm-1": 202, "symmetry": "Ag", "relative_intensity": null, "raman_active": true, "kinetic_energy": "O 79%", "motion": "shifts H₂O groups"}, {"frequency_cm-1": 204, "symmetry": "Au (∥ b)", "relative_intensity": 0, "raman_active": false, "kinetic_energy": "O 71%, H 16%", "motion": "shifts H₂O groups"}, {"frequency_cm-1": 208, "symmetry": "Bg", "relative_intensity": null, "raman_active": true, "kinetic_energy": "O 70%"}, {"frequency_cm-1": 223, "symmetry": "Bu (⊥ b)", "relative_intensity": 0, "raman_active": false, "kinetic_energy": "O 68%, C 27%", "motion": "bends C₅O₅ groups"}, {"frequency_cm-1": 233, "symmetry": "Au (∥ b)", "relative_intensity": 0, "raman_active": false, "kinetic_energy": "O 69%, Li 19%", "motion": "shifts H₂O groups"}, {"frequency_cm-1": 234, "symmetry": "Bg", "relative_intensity": null, "raman_active": true, "kinetic_energy": "O 85%"}, {"frequency_cm-1": 240, "symmetry": "Bu (⊥ b)", "relative_intensity": 3, "raman_active": false, "kinetic_energy": "O 69%, C 20%"}, {"frequency_cm-1": 254, "symmetry": "Bg", "relative_intensity": null, "raman_active": true, "kinetic_energy": "O 66%, C 20%", "motion": "shifts H₂O groups"}, {"frequency_cm-1": 270, "symmetry": "Bu (⊥ b)", "relative_intensity": 6, "raman_active": false, "kinetic_energy": "O 73%"}, {"frequency_cm-1": 284, "symmetry": "Bg", "relative_intensity": null, "raman_active": true, "kinetic_energy": "O 51%, C 42%", "motion": "bends C₅O₅ groups"}, {"frequency_cm-1": 326, "symmetry": "Au (∥ b)", "relative_intensity": 0, "raman_active": false, "kinetic_energy": "O 88%", "motion": "bends C₅O₅ groups"}, {"frequency_cm-1": 328, "symmetry": "Ag", "relative_intensity": null, "raman_active": true, "kinetic_energy": "O 91%", "motion": "bends C₅O₅ groups"}, {"frequency_cm-1": 343, "symmetry": "Bg", "relative_intensity": null, "raman_active": true, "kinetic_energy": "Li 47%, O 42%"}, {"frequency_cm-1": 344, "symmetry": "Bu (⊥ b)", "relative_intensity": 0, "raman_active": false, "kinetic_energy": "O 61%, Li 29%", "motion": "bends C₅O₅ groups"}, {"frequency_cm-1": 347, "symmetry": "Bu (⊥ b)", "relative_intensity": 0, "raman_active": false, "kinetic_energy": "O 55%, Li 38%"}, {"frequency_cm-1": 368, "symmetry": "Bg", "relative_intensity": null, "raman_active": true, "kinetic_energy": "O 88%", "motion": "bends C₅O₅ groups"}, {"frequency_cm-1": 385, "symmetry": "Au (∥ b)", "relative_intensity": 7, "raman_active": false, "kinetic_energy": "O 60%, Li 36%"}, {"frequency_cm-1": 390, "symmetry": "Ag", "relative_intensity": null, "raman_active": true, "kinetic_energy": "O 62%, Li 33%"}, {"frequency_cm-1": 425, "symmetry": "Bg", "relative_intensity": null, "raman_active": true, "kinetic_energy": "Li 60%, O 33%"}, {"frequency_cm-1": 438, "symmetry": "Bu (⊥ b)", "relative_intensity": 0, "raman_active": false, "kinetic_energy": "O 50%, Li 39%"}, {"frequency_cm-1": 439, "symmetry": "Au (∥ b)", "relative_intensity": 0, "raman_active": false, "kinetic_energy": "Li 64%, O 35%"}, {"frequency_cm-1": 447, "symmetry": "Ag", "relative_intensity": null, "raman_active": true, "kinetic_energy": "Li 55%, O 39%"}, {"frequency_cm-1": 452, "symmetry": "Bg", "relative_intensity": null, "raman_active": true, "kinetic_energy": "O 55%, Li 36%", "motion": "bends C₅O₅ groups"}, {"frequency_cm-1": 457, "symmetry": "Bu (⊥ b)", "relative_intensity": 6, "raman_active": false, "kinetic_energy": "Li 68%, O 29%"}, {"frequency_cm-1": 466, "symmetry": "Au (∥ b)", "relative_intensity": 2, "raman_active": false, "kinetic_energy": "Li 52%, O 34%"}, {"frequency_cm-1": 473, "symmetry": "Ag", "relative_intensity": null, "raman_active": true, "kinetic_energy": "Li 62%, O 27%"}, {"frequency_cm-1": 477, "symmetry": "Ag", "relative_intensity": null, "raman_active": true, "kinetic_energy": "Li 75%, O 17%"}, {"frequency_cm-1": 485, "symmetry": "Bu (⊥ b)", "relative_intensity": 2, "raman_active": false, "kinetic_energy": "Li 53%, O 44%"}, {"frequency_cm-1": 490, "symmetry": "Au (∥ b)", "relative_intensity": 1, "raman_active": false, "kinetic_energy": "Li 77%"}, {"frequency_cm-1": 499, "symmetry": "Bg", "relative_intensity": null, "raman_active": true, "kinetic_energy": "Li 70%, O 16%"}, {"frequency_cm-1": 523, "symmetry": "Ag", "relative_intensity": null, "raman_active": true, "kinetic_energy": "C 82%, O 16%", "motion": "bends C₅O₅ groups"}, {"frequency_cm-1": 529, "symmetry": "Bg", "relative_intensity": null, "raman_active": true, "kinetic_energy": "C 75%, O 17%", "motion": "bends C₅O₅ groups"}, {"frequency_cm-1": 532, "symmetry": "Bu (⊥ b)", "relative_intensity": 0, "raman_active": false, "kinetic_energy": "C 83%, O 17%", "motion": "bends C₅O₅ groups"}, {"frequency_cm-1": 539, "symmetry": "Au (∥ b)", "relative_intensity": 0, "raman_active": false, "kinetic_energy": "C 82%, O 16%", "motion": "bends C₅O₅ groups"}, {"frequency_cm-1": 571, "symmetry": "Au (∥ b)", "relative_intensity": 2, "raman_active": false, "kinetic_energy": "O 59%, C 35%", "motion": "bends C₅O₅ groups"}, {"frequency_cm-1": 571, "symmetry": "Ag", "relative_intensity": null, "raman_active": true, "kinetic_energy": "O 59%, C 35%", "motion": "bends C₅O₅ groups"}, {"frequency_cm-1": 588, "symmetry": "Bu (⊥ b)", "relative_intensity": 1, "raman_active": false, "kinetic_energy": "O 50%, C 29%, H 16%", "motion": "bends C₅O₅ groups"}, {"frequency_cm-1": 590, "symmetry": "Bg", "relative_intensity": null, "raman_active": true, "kinetic_energy": "O 54%, C 32%", "motion": "bends C₅O₅ groups"}, {"frequency_cm-1": 602, "symmetry": "Bu (⊥ b)", "relative_intensity": 6, "raman_active": false, "kinetic_energy": "H 67%, O 19%", "motion": "turns H₂O groups"}, {"frequency_cm-1": 628, "symmetry": "Ag", "relative_intensity": null, "raman_active": true, "kinetic_energy": "H 56%, O 29%", "motion": "turns H₂O groups"}, {"frequency_cm-1": 643, "symmetry": "Au (∥ b)", "relative_intensity": 11, "raman_active": false, "kinetic_energy": "O 41%, H 32%, C 17%"}, {"frequency_cm-1": 645, "symmetry": "Bg", "relative_intensity": null, "raman_active": true, "kinetic_energy": "H 65%, Li 17%, O 15%", "motion": "turns H₂O groups"}, {"frequency_cm-1": 669, "symmetry": "Ag", "relative_intensity": null, "raman_active": true, "kinetic_energy": "O 53%, H 24%, C 21%", "motion": "stretches C–C symmetrically"}, {"frequency_cm-1": 670, "symmetry": "Au (∥ b)", "relative_intensity": 11, "raman_active": false, "kinetic_energy": "H 44%, O 40%"}, {"frequency_cm-1": 728, "symmetry": "Au (∥ b)", "relative_intensity": 0, "raman_active": false, "kinetic_energy": "H 92%", "motion": "turns H₂O groups"}, {"frequency_cm-1": 749, "symmetry": "Bg", "relative_intensity": null, "raman_active": true, "kinetic_energy": "H 94%", "motion": "turns H₂O groups"}, {"frequency_cm-1": 752, "symmetry": "Bu (⊥ b)", "relative_intensity": 6, "raman_active": false, "kinetic_energy": "H 89%", "motion": "turns H₂O groups"}, {"frequency_cm-1": 772, "symmetry": "Ag", "relative_intensity": null, "raman_active": true, "kinetic_energy": "H 89%", "motion": "turns H₂O groups"}, {"frequency_cm-1": 797, "symmetry": "Bg", "relative_intensity": null, "raman_active": true, "kinetic_energy": "C 94%", "motion": "bends C₅O₅ groups"}, {"frequency_cm-1": 798, "symmetry": "Bu (⊥ b)", "relative_intensity": 0, "raman_active": false, "kinetic_energy": "C 94%", "motion": "bends C₅O₅ groups"}, {"frequency_cm-1": 800, "symmetry": "Au (∥ b)", "relative_intensity": 0, "raman_active": false, "kinetic_energy": "C 94%", "motion": "bends C₅O₅ groups"}, {"frequency_cm-1": 807, "symmetry": "Ag", "relative_intensity": null, "raman_active": true, "kinetic_energy": "C 94%", "motion": "bends C₅O₅ groups"}, {"frequency_cm-1": 873, "symmetry": "Bg", "relative_intensity": null, "raman_active": true, "kinetic_energy": "C 80%, O 17%", "motion": "bends C₅O₅ groups"}, {"frequency_cm-1": 874, "symmetry": "Bu (⊥ b)", "relative_intensity": 0, "raman_active": false, "kinetic_energy": "C 66%, H 20%", "motion": "bends C₅O₅ groups"}, {"frequency_cm-1": 885, "symmetry": "Ag", "relative_intensity": null, "raman_active": true, "kinetic_energy": "H 97%", "motion": "turns H₂O groups"}, {"frequency_cm-1": 886, "symmetry": "Bu (⊥ b)", "relative_intensity": 2, "raman_active": false, "kinetic_energy": "H 78%, C 15%", "motion": "turns H₂O groups"}, {"frequency_cm-1": 933, "symmetry": "Au (∥ b)", "relative_intensity": 0, "raman_active": false, "kinetic_energy": "H 94%", "motion": "turns H₂O groups"}, {"frequency_cm-1": 946, "symmetry": "Bg", "relative_intensity": null, "raman_active": true, "kinetic_energy": "H 91%", "motion": "turns H₂O groups"}, {"frequency_cm-1": 1127, "symmetry": "Bg", "relative_intensity": null, "raman_active": true, "kinetic_energy": "C 75%, O 25%", "motion": "stretches C–C"}, {"frequency_cm-1": 1128, "symmetry": "Ag", "relative_intensity": null, "raman_active": true, "kinetic_energy": "C 74%, O 26%", "motion": "stretches C–C"}, {"frequency_cm-1": 1128, "symmetry": "Au (∥ b)", "relative_intensity": 0, "raman_active": false, "kinetic_energy": "C 74%, O 26%", "motion": "stretches C–C"}, {"frequency_cm-1": 1129, "symmetry": "Bu (⊥ b)", "relative_intensity": 0, "raman_active": false, "kinetic_energy": "C 75%, O 25%", "motion": "stretches C–C"}, {"frequency_cm-1": 1243, "symmetry": "Au (∥ b)", "relative_intensity": 0, "raman_active": false, "kinetic_energy": "C 87%", "motion": "stretches C–C antisymmetrically"}, {"frequency_cm-1": 1246, "symmetry": "Ag", "relative_intensity": null, "raman_active": true, "kinetic_energy": "C 88%", "motion": "stretches C–C antisymmetrically"}, {"frequency_cm-1": 1261, "symmetry": "Bg", "relative_intensity": null, "raman_active": true, "kinetic_energy": "C 89%", "motion": "stretches C–C antisymmetrically"}, {"frequency_cm-1": 1262, "symmetry": "Bu (⊥ b)", "relative_intensity": 0, "raman_active": false, "kinetic_energy": "C 88%", "motion": "stretches C–C antisymmetrically"}, {"frequency_cm-1": 1527, "symmetry": "Bu (⊥ b)", "relative_intensity": 75, "raman_active": false, "kinetic_energy": "C 52%, O 25%, H 23%", "motion": "stretches C–O"}, {"frequency_cm-1": 1528, "symmetry": "Bg", "relative_intensity": null, "raman_active": true, "kinetic_energy": "C 66%, O 31%", "motion": "stretches C–O"}, {"frequency_cm-1": 1536, "symmetry": "Au (∥ b)", "relative_intensity": 53, "raman_active": false, "kinetic_energy": "C 67%, O 28%", "motion": "stretches C–O"}, {"frequency_cm-1": 1537, "symmetry": "Ag", "relative_intensity": null, "raman_active": true, "kinetic_energy": "C 67%, O 30%", "motion": "stretches C–O"}, {"frequency_cm-1": 1596, "symmetry": "Ag", "relative_intensity": null, "raman_active": true, "kinetic_energy": "H 64%, C 23%", "motion": "bends H₂O groups"}, {"frequency_cm-1": 1598, "symmetry": "Au (∥ b)", "relative_intensity": 0, "raman_active": false, "kinetic_energy": "H 55%, C 31%", "motion": "bends H₂O groups"}, {"frequency_cm-1": 1630, "symmetry": "Bg", "relative_intensity": null, "raman_active": true, "kinetic_energy": "H 90%", "motion": "bends H₂O groups"}, {"frequency_cm-1": 1642, "symmetry": "Bu (⊥ b)", "relative_intensity": 0, "raman_active": false, "kinetic_energy": "H 51%, C 34%, O 15%"}, {"frequency_cm-1": 1648, "symmetry": "Ag", "relative_intensity": null, "raman_active": true, "kinetic_energy": "C 51%, H 28%, O 22%", "motion": "stretches C–O"}, {"frequency_cm-1": 1654, "symmetry": "Au (∥ b)", "relative_intensity": 3, "raman_active": false, "kinetic_energy": "C 46%, H 34%, O 21%", "motion": "stretches C–O"}, {"frequency_cm-1": 1669, "symmetry": "Bu (⊥ b)", "relative_intensity": 2, "raman_active": false, "kinetic_energy": "C 54%, O 25%, H 21%", "motion": "stretches C–O"}, {"frequency_cm-1": 1673, "symmetry": "Bg", "relative_intensity": null, "raman_active": true, "kinetic_energy": "C 69%, O 29%", "motion": "stretches C–O"}, {"frequency_cm-1": 1744, "symmetry": "Au (∥ b)", "relative_intensity": 0, "raman_active": false, "kinetic_energy": "C 69%, O 30%", "motion": "stretches C–O"}, {"frequency_cm-1": 1766, "symmetry": "Ag", "relative_intensity": null, "raman_active": true, "kinetic_energy": "C 70%, O 30%", "motion": "stretches C–O"}, {"frequency_cm-1": 3233, "symmetry": "Au (∥ b)", "relative_intensity": 11, "raman_active": false, "kinetic_energy": "H 94%", "motion": "stretches O–H"}, {"frequency_cm-1": 3233, "symmetry": "Bg", "relative_intensity": null, "raman_active": true, "kinetic_energy": "H 94%", "motion": "stretches O–H"}, {"frequency_cm-1": 3242, "symmetry": "Ag", "relative_intensity": null, "raman_active": true, "kinetic_energy": "H 94%", "motion": "stretches O–H"}, {"frequency_cm-1": 3250, "symmetry": "Bu (⊥ b)", "relative_intensity": 100, "raman_active": false, "kinetic_energy": "H 94%", "motion": "stretches O–H"}, {"frequency_cm-1": 3542, "symmetry": "Au (∥ b)", "relative_intensity": 24, "raman_active": false, "kinetic_energy": "H 94%", "motion": "stretches O–H"}, {"frequency_cm-1": 3546, "symmetry": "Ag", "relative_intensity": null, "raman_active": true, "kinetic_energy": "H 94%", "motion": "stretches O–H"}, {"frequency_cm-1": 3548, "symmetry": "Bg", "relative_intensity": null, "raman_active": true, "kinetic_energy": "H 94%", "motion": "stretches O–H"}, {"frequency_cm-1": 3554, "symmetry": "Bu (⊥ b)", "relative_intensity": 14, "raman_active": false, "kinetic_energy": "H 94%", "motion": "stretches O–H"}]}, "structure": {"cell": {"a": 14.863, "b": 7.564, "c": 6.38, "beta": 105.79}, "sites": [["Li", "8f", 0.112, 0.0584, 0.3128], ["H", "8f", 0.1983, 0.1389, 0.6865], ["H", "8f", 0.2435, 0.0388, 0.1328], ["C", "4e", 0, 0.7395, 0.25], ["C", "8f", 0.0513, 0.441, 0.275], ["C", "8f", 0.0827, 0.374, 0.791], ["O", "4e", 0, 0.9056, 0.25], ["O", "8f", 0.1024, 0.3091, 0.2988], ["O", "8f", 0.1654, 0.3239, 0.8317], ["O", "8f", 0.1835, 0.0242, 0.6151]], "relaxed_in": "r²SCAN+rVV10", "starting_structure": "a measured one from the Crystallography Open Database"}, "ground_state": {"method": "r²SCAN+rVV10", "program": "dft", "energy_above_hull_meV_per_atom": 177, "magnetic_order": "none"}, "notes_on_the_results": {"notes": ["The Born charges, as means over directions and each element's atoms, are 1.20 for Li, 0.74 for H, 0.84 for C and −1.36 for O. A line's dipole needn't follow from the mean Born charges, since their principal values run from 0.94 to 1.69 for Li, from 0.24 to 1.82 for H, from −0.91 to 3.51 for C and from −3.46 to −0.45 for O."]}, "run_times": {"this_property": ["r²SCAN+rVV10 finite-difference Γ-point phonons with their ground state (36 atoms, 48 k-points): 5.4 min on 16 vCPUs (AMD EPYC).", "r²SCAN DFPT permittivity and Born charges with their ground state (36 atoms, 48 k-points, further k-points of its own for the field's response): 23 s on 16 vCPUs (AMD EPYC).", "Together these used 92 vCPU-minutes."]}}